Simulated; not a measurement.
{"formula": "Mg2TeSe", "space_group": "Cm", "property": "Seebeck coefficient against doping and temperature", "of": {"carriers": "electrons"}, "method": {"name": "Boltzmann equation at a constant relaxation time, on r²SCAN's bands with spin–orbit coupling and without rVV10", "program": "The DFT code and BoltzTraP2 26.3.1", "known_error": "In our only tests with gaps over 1 eV in r²SCAN, on three oxides and TiCoSb, whose gaps reach 2.2 eV, it fell short of all 14 measured coefficients, typically by a third."}, "notes": ["BoltzTraP2 interpolated the bands from 320 k-points that symmetry leaves distinct, and misses further points near the edges by about 1 meV.", "Each mass is that of one parabolic band with as many electrons and the same conductivity or Seebeck coefficient.", "The values without an axis are for grains of all orientations side by side. In so low a symmetry the axes are the conductivity's principal ones, which are found anew at each doping and temperature.", "While one sign of carrier conducts, the coefficient depends on how the relaxation time changes with energy, and not on its length. The second set of values has scattering in proportion to the density of states, which in doped crystals missed measurements by more, nearly always falling short, and sometimes had the wrong sign.", "Doping only moves the Fermi level in the static crystal's bands, which is crude at 10²¹ per cm³. Phonon drag and polarons are left out, and whether the crystal can be so doped or so heated isn't calculated.", "The remaining notes are on the crystal's structure and ground state.", "The gap in r²SCAN+rVV10 is typically 20 to 30% too narrow, by our tests.", "With spin–orbit coupling a gap in r²SCAN+rVV10 is usually too narrow, so it needn't be nearer the real one than the gap without."], "caution": "Some of these results are doubtful; see the notes after them.", "structure": {"cell": {"a": 14.476, "b": 4.377, "c": 7.567, "beta": 100.3}, "sites": [["Mg", "2a", 0, 0, 0], ["Mg", "2a", 0.2345, 0, 0.7426], ["Mg", "2a", 0.4795, 0, 0.4596], ["Mg", "2a", 0.7451, 0, 0.2121], ["Te", "2a", 0.4294, 0, 0.7971], ["Te", "2a", 0.6741, 0, 0.5307], ["Se", "2a", 0.1814, 0, 0.0488], ["Se", "2a", 0.9257, 0, 0.2862]], "relaxed_in": "r²SCAN+rVV10", "starting_structure": "a calculated one from the Alexandria database"}, "values": {"net_doping_per_cm3": [1e+18, 1e+19, 1e+20, 1e+21], "seebeck_coefficient_microvolt_per_K": {"300 K": [-297, -123, -49, null], "600 K": [-394, -208, -103, null], "900 K": [-475, -286, -155, null]}, "seebeck_coefficient_with_scattering_by_density_of_states_microvolt_per_K": {"300 K": [-247, -85, 19, null], "600 K": [-332, -145, 1, null], "900 K": [-384, -192, -31, null]}, "seebeck_coefficient_by_axis_microvolt_per_K": {"best conducting": {"300 K": [-297, -124, -50, null], "600 K": [-395, -209, -106, null], "900 K": [-479, -290, -161, null]}, "second": {"300 K": [-297, -124, -52, null], "600 K": [-396, -211, -108, null], "900 K": [-482, -293, -164, null]}, "third": {"300 K": [-296, -122, -46, null], "600 K": [-391, -204, -93, null], "900 K": [-464, -274, -136, null]}}, "conductivity_over_relaxation_time_1e18_per_ohm_m_s": {"300 K": [0.13, 1.2, 9.7, null], "600 K": [0.12, 1.1, 9.2, null], "900 K": [0.11, 1.0, 8.5, null]}, "conductivity_over_relaxation_time_by_axis_1e18_per_ohm_m_s": {"best conducting": {"300 K": [0.13, 1.3, 10, null], "600 K": [0.12, 1.2, 9.7, null], "900 K": [0.11, 1.1, 9.1, null]}, "second": {"300 K": [0.12, 1.2, 9.9, null], "600 K": [0.12, 1.1, 9.5, null], "900 K": [0.11, 1.0, 8.9, null]}, "third": {"300 K": [0.12, 1.2, 9.0, null], "600 K": [0.11, 1.1, 8.3, null], "900 K": [0.099, 0.96, 7.4, null]}}, "fermi_level_above_the_conduction_band_bottom_eV": {"300 K": [-0.02, 0.07, 0.29, null], "600 K": [-0.1, 0.04, 0.26, null], "900 K": [-0.22, -0.03, 0.22, null]}, "conductivity_mass_in_electron_masses": {"300 K": [0.22, 0.23, 0.29, null], "600 K": [0.24, 0.25, 0.31, null], "900 K": [0.27, 0.27, 0.33, null]}, "seebeck_mass_in_electron_masses": {"300 K": [0.21, 0.22, 0.36, null], "600 K": [0.23, 0.24, 0.4, null], "900 K": [0.29, 0.3, 0.46, null]}, "highest_power_factor_over_relaxation_time_1e10_W_per_m_K2_s": {"300 K": 5.2, "600 K": 17, "900 K": 32}, "doping_at_that_power_factor_per_cm3": {"300 K": 4e+20, "600 K": 5e+20, "900 K": 5e+20}, "seebeck_coefficient_at_that_power_factor_microvolt_per_K": {"300 K": -43, "600 K": -74, "900 K": -98}, "with_a_coefficient_of_at_least_100_microvolt_per_K": {"highest_power_factor_over_relaxation_time_1e10_W_per_m_K2_s": {"300 K": 1.9, "600 K": 11, "900 K": 32}, "doping_at_that_power_factor_per_cm3": {"300 K": 8e+18, "600 K": 1e+20, "900 K": 5e+20}, "seebeck_coefficient_at_that_power_factor_microvolt_per_K": {"300 K": -135, "600 K": -100, "900 K": -100}}, "gap_of_these_bands_eV": 2.69}, "ground_state": {"method": "r²SCAN+rVV10", "program": "dft", "energy_above_hull_meV_per_atom": 26, "magnetic_order": "none"}, "notes_on_the_results": {"notes": ["The bands have a gap of 2.69 eV, against a gap of 2.80 eV without spin–orbit coupling.", "Within 0.3 eV of their bottom, the conduction bands have minima at Γ (one valley) and at the zone-boundary point k = (1, 0, 0) (one valley, 0.27 eV higher). Here k is in the reciprocal axes of the conventional cell. Valleys with a barrier of under 15 meV between them count as one.", "A null Seebeck coefficient at one doping is where the Fermi level would lie over 0.5 eV beyond the gap, which wasn't calculated.", "The highest power factor is sought among the dopings of 10¹⁷ to 10²¹ per cm³ that give the coefficient the carriers' own sign, and leave the Fermi level within 0.5 eV of the gap. At 300, 600 and 900 K its coefficient is under 100 μV/K in size, so the carriers' own conduction of heat would leave a poor thermoelectric."]}, "run_times": {"this_property": ["r²SCAN single point, 2 runs (8 atoms): 9 s (48 k-points) and 21 s (160 k-points) on 4 vCPUs (AMD EPYC).", "r²SCAN single point with band energies, 3 runs (8 atoms, 48 k-points): from 12 s (bands at 16 k-points) to 26 s (bands at 97 k-points) on 4 vCPUs (AMD EPYC), summing to 50 s.", "r²SCAN+SOC single point with band energies, 3 runs (8 atoms, 48 k-points): from 17 s (bands at 50 k-points) to 50 s (bands at 127 k-points) on 16 vCPUs (AMD EPYC), summing to 1.9 min.", "BoltzTraP2, band interpolation and Boltzmann transport (8 atoms, 14 bands, 320 irreducible k-points): 6 s on 4 vCPUs (AMD EPYC).", "BoltzTraP2, band interpolation and search for valleys (8 atoms, 14 bands, 320 irreducible k-points): 3 s on 4 vCPUs (AMD EPYC).", "Together these used 36 vCPU-minutes."]}}